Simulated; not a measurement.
{"material": "Hf0.5Zr0.5O2 with Be on 3.12% of the cation sites and compensating vacancies on 1.56% of the O sites, as a (001) film at 0% biaxial strain", "series": ["Hf0.5Zr0.5O2 with 1 X on cation sites and 1 anion vacancy, in a cell of 32 formula units, as a (001) film at 0% strain: the element X changes", "Fluorite oxides with 1 Be on cation sites and 1 anion vacancy, in a cell of 32 formula units, as a (001) film at 0% strain: the host changes", "Hf0.5Zr0.5O2 with 1 Be on cation sites and 1 anion vacancy, in a cell of 32 formula units, as a (001) film: the strain changes"], "method": "Plane-wave PAW DFT in our DFT code, with static nuclei, in a neutral periodic cell of 32 formula units, Zr16Hf15BeO63. Structures were searched with the learned potential PET-MAD, which also proposed the steps, and relaxed on r²SCAN+rVV10's forces at the k-point (¼, ¼, ¼). Values in r²SCAN, PBEsol and LDA are each relaxed again in that functional, on its own lattice, and HSE06's are single points on the r²SCAN+rVV10 structures. Energies, gaps and charges are taken on four k-points that include Γ, after a search for lower electronic states, which also tries spin in the main method, and in the others if the gap is narrow. A gap is between the last filled and the first empty level there, a defect's included. The smooth cutoff is centred at 570 eV, or 510 eV in HSE06. The film is a bulk cell with no surfaces, whose plane is held at this strain from the same composition's stress-free polar phase (positive is tensile). It can stretch and shear out of that plane. The polar phase's long axis is a, its polar and spacer layers alternate along b, and its polar axis is c. Space groups are those of the pure oxides. Each phase was tested for a plateau by relaxing its atoms further, towards 0.001 eV/Å, and then its cell if they moved, and any fall of over 0.5 meV per formula unit was kept. The cations are in one fixed quasi-random arrangement. Coordinations are Hoppe's effective ones, with their weighted bond lengths. PET-MAD tried each compensating vacancy or guest anion on each site in turn, separately in each stress-free phase. The search for the tetragonal phase leans against forms in which Hf and Zr lose their eighth bond, and of two searches for a sevenfold phase, one that keeps it whole is preferred to one that half collapses. Each rival phase is clamped to the same plane, in the lowest of the orientations that fit it best. The polar phase has the film's named orientation, and is listed again in its own lowest one, which is the fair match for its rivals. Lattices are in the first one's axes. The orientations that are tried follow the pure phase's shape and symmetry, so with dopants or vacancies an untried one can lie lower. The other methods keep the main one's orientations, which needn't be their lowest, as the functionals differ in how far they favour a denser one. A phase that wasn't found may last in an orientation that fits less well. Two cells' levels are lined up by the mean electrostatic potential at their O atoms. There is no vibrational, surface or interface energy.", "known_errors": ["The checks against measurements give mean differences, for r²SCAN+rVV10 unless another method is named. Our marks were set beforehand. A value's is in brackets, and changes between compositions or stresses have to be within 50% of their size, with 80% going the right way.", "The polar phase's lattice constants, against measured ones of HfO2 with Ce, Y or Zr and of ZrO2: 0.6% off on 16 values (mark 1%). This met our marks.", "The HSE06 gap, against a film of Hf0.5Zr0.5O2: 6% too high on 1 value (mark 10%). This met our marks.", "The tetragonal phase's energy over the monoclinic's at 0 K, against the heats of that change in hot HfO2 and ZrO2: 28% too high on 2 values (mark 30%); the change is 98% off. This missed our marks.", "Whether the dopants with which one lab found a high remanent polarisation (Y, La, Sr, Ba, Nd, Sm and Er) favour polar over monoclinic HfO2, at 6.25%, more than those with a low one (Al, Ga, In, Mg, Co and Ni): 42 of 42 pairs go the right way. This met our marks. The order within either group wasn't tested.", "Which way HfO2's phases move with more Y, Sr, Ba, Mg or Ce, against experiment: 5 of 6 go the right way. This met our marks. The wrong one is Mg's.", "Other dopants weren't checked, nor the effects of vacancies or strain.", "VASP's r²SCAN+rVV10 differs by 6% on 23 energies (of 36 meV per formula unit on average).", "In undoped crystals, on 33 energies (of 47 meV per formula unit on average), the differences from the RPA are 6% for r²SCAN+rVV10, 33% for r²SCAN, 13% for PBEsol, 35% for LDA and 50% for HSE06.", "A doped cell's stress-free phases are searched twice, the second time harder. So a lower form may remain.", "Another quasi-random arrangement of the dopants changed 84 energies between phases by 24% on average, and 28 meV per formula unit at most."], "doubts": ["Some of these results are doubtful; see the notes after them."], "energy_over_the_polar_phase_meV_per_formula_unit": {"monoclinic (P2₁/c)": {"r²SCAN+rVV10": -36.2, "r²SCAN": -48.4, "PBEsol": -51.2, "LDA": -41.2, "HSE06": -55.1, "methods_agree_on_the_sign": "yes"}, "antipolar orthorhombic (Pbca)": {"r²SCAN+rVV10": -5.5, "r²SCAN": -1.1, "PBEsol": -4.1, "LDA": -6.8, "HSE06": 3.1, "methods_agree_on_the_sign": "no"}, "tetragonal (P4₂/nmc)": {"r²SCAN+rVV10": 20.3, "r²SCAN": 22.2, "PBEsol": 18.0, "LDA": 12.0, "HSE06": 21.8, "methods_agree_on_the_sign": "yes"}, "best-oriented polar": {"r²SCAN+rVV10": 0.0, "r²SCAN": 0.0, "PBEsol": 0.0, "LDA": 0.0, "HSE06": 0.0, "methods_agree_on_the_sign": "too close to tell"}}, "lowest_of_these": {"r²SCAN+rVV10": "monoclinic", "r²SCAN": "monoclinic", "PBEsol": "monoclinic", "LDA": "monoclinic", "HSE06": "monoclinic"}, "changes": {"from": "Hf0.5Zr0.5O2 with Be on 3.12% of the cation sites and compensating vacancies on 1.56% of the O sites, stress-free", "the monoclinic (P2₁/c) phase's energy over that of the polar phase in the film's named orientation, in meV per formula unit": {"r²SCAN+rVV10": 3.9, "r²SCAN": 6.7, "PBEsol": 4.9, "LDA": 3.6, "HSE06": 9.4, "methods_agree_on_the_sign": "yes"}, "the antipolar orthorhombic (Pbca) phase's energy over that of the polar phase in the film's named orientation, in meV per formula unit": {"r²SCAN+rVV10": 1.2, "r²SCAN": 1.7, "PBEsol": 1.0, "LDA": 0.5, "HSE06": 2.5, "methods_agree_on_the_sign": "too close to tell"}, "the tetragonal (P4₂/nmc) phase's energy over that of the polar phase in the film's named orientation, in meV per formula unit": {"r²SCAN+rVV10": 2.3, "r²SCAN": 1.6, "PBEsol": 2.4, "LDA": 6.3, "HSE06": 1.3, "methods_agree_on_the_sign": "too close to tell"}, "the polar phase's gap, in eV": {"r²SCAN+rVV10": 0.0, "r²SCAN": 0.0, "PBEsol": 0.0, "LDA": 0.0, "HSE06": 0.0, "methods_agree_on_the_sign": "too close to tell"}, "the polar phase's last filled and first empty levels, in eV": {"HSE06": [0.0, 0.0]}}, "phases": {"polar orthorhombic (Pca2₁)": {"search": "PET-MAD relaxed 17 starts, of which 17 kept this phase, and r²SCAN+rVV10 refined 1.", "r²SCAN+rVV10": {"a_b_c_A": [5.244, 5.038, 5.081], "angles_deg": [89.9, 90.2, 90.0], "volume_per_cation_site_A3": 33.56, "by_element": {"Be": {"coordination": 3.0, "bond_A": 1.564, "bader_charge_e": 1.76}, "Hf": {"coordination": 6.7, "bond_A": 2.127, "bader_charge_e": 2.73}, "Zr": {"coordination": 6.6, "bond_A": 2.142, "bader_charge_e": 2.69}, "O": {"coordination": 3.2, "bond_A": 2.105, "bader_charge_e": -1.36}}, "mean_anion_shifts_from_fluorite_A": {"tetragonal_along_a": 0.346, "polar_along_c": 0.235, "antipolar_along_c": 0.273}, "mean_stress_in_the_plane_GPa": 0.0, "rms_shift_from_the_pure_phase_A": 0.14}, "r²SCAN": {"a_b_c_A": [5.261, 5.049, 5.096], "angles_deg": [89.9, 90.2, 90.0]}, "PBEsol": {"a_b_c_A": [5.237, 5.033, 5.073], "angles_deg": [89.9, 90.2, 90.0]}, "LDA": {"a_b_c_A": [5.191, 4.995, 5.031], "angles_deg": [89.9, 90.2, 90.0]}, "gap_eV": {"r²SCAN+rVV10": 4.26, "r²SCAN": 4.32, "PBEsol": 3.84, "LDA": 3.8, "HSE06": 5.44}, "lowest_sites_found": [{"what": "anion vacancy", "bonded_sites": ["Be", "Hf", "Zr"], "nearest_dopant_A": 2.0}]}, "monoclinic (P2₁/c)": {"search": "PET-MAD relaxed 20 starts, of which 20 kept this phase, and r²SCAN+rVV10 refined 2.", "r²SCAN+rVV10": {"a_b_c_A": [5.244, 5.038, 5.266], "angles_deg": [98.5, 90.1, 90.0], "volume_per_cation_site_A3": 34.4, "by_element": {"Be": {"coordination": 3.0, "bond_A": 1.569, "bader_charge_e": 1.76}, "Hf": {"coordination": 6.6, "bond_A": 2.123, "bader_charge_e": 2.72}, "Zr": {"coordination": 6.6, "bond_A": 2.136, "bader_charge_e": 2.68}, "O": {"coordination": 3.3, "bond_A": 2.102, "bader_charge_e": -1.35}}, "mean_stress_in_the_plane_GPa": -0.5}, "r²SCAN": {"a_b_c_A": [5.261, 5.049, 5.295], "angles_deg": [98.7, 90.1, 90.0]}, "PBEsol": {"a_b_c_A": [5.237, 5.033, 5.274], "angles_deg": [98.9, 90.0, 90.0]}, "LDA": {"a_b_c_A": [5.191, 4.995, 5.224], "angles_deg": [98.8, 90.0, 90.0]}, "gap_eV": {"r²SCAN+rVV10": 4.07, "r²SCAN": 4.15, "PBEsol": 3.68, "LDA": 3.61, "HSE06": 5.23}, "last_filled_and_first_empty_levels'_shifts_from_the_polar_phase_eV": {"HSE06": [0.01, -0.19]}, "lowest_sites_found": [{"what": "anion vacancy", "bonded_sites": ["Be", "Hf", "Zr"], "nearest_dopant_A": 2.0}]}, "antipolar orthorhombic (Pbca)": {"search": "PET-MAD relaxed 18 starts, of which 18 kept this phase, and r²SCAN+rVV10 refined 3.", "r²SCAN+rVV10": {"a_b_c_A": [5.244, 5.038, 5.015], "angles_deg": [89.6, 89.7, 90.0], "volume_per_cation_site_A3": 33.12, "by_element": {"Be": {"coordination": 3.0, "bond_A": 1.569, "bader_charge_e": 1.76}, "Hf": {"coordination": 6.7, "bond_A": 2.125, "bader_charge_e": 2.73}, "Zr": {"coordination": 6.7, "bond_A": 2.144, "bader_charge_e": 2.69}, "O": {"coordination": 3.3, "bond_A": 2.105, "bader_charge_e": -1.36}}, "mean_stress_in_the_plane_GPa": -1.6}, "r²SCAN": {"a_b_c_A": [5.261, 5.049, 5.028], "angles_deg": [89.6, 89.7, 90.0]}, "PBEsol": {"a_b_c_A": [5.237, 5.033, 5.01], "angles_deg": [89.6, 89.7, 90.0]}, "LDA": {"a_b_c_A": [5.191, 4.995, 4.971], "angles_deg": [89.5, 89.6, 90.0]}, "gap_eV": {"r²SCAN+rVV10": 4.41, "r²SCAN": 4.42, "PBEsol": 3.89, "LDA": 3.88, "HSE06": 5.54}, "last_filled_and_first_empty_levels'_shifts_from_the_polar_phase_eV": {"HSE06": [-0.05, 0.06]}, "lowest_sites_found": [{"what": "anion vacancy", "bonded_sites": ["Be", "Hf", "Hf"], "nearest_dopant_A": 2.0}]}, "tetragonal (P4₂/nmc)": {"search": "PET-MAD relaxed 25 starts, of which 25 kept this phase, and r²SCAN+rVV10 refined 2.", "r²SCAN+rVV10": {"a_b_c_A": [5.244, 5.038, 5.067], "angles_deg": [88.7, 89.4, 90.0], "volume_per_cation_site_A3": 33.46, "by_element": {"Be": {"coordination": 3.9, "bond_A": 1.663, "bader_charge_e": 1.76}, "Hf": {"coordination": 6.4, "bond_A": 2.122, "bader_charge_e": 2.73}, "Zr": {"coordination": 6.4, "bond_A": 2.141, "bader_charge_e": 2.69}, "O": {"coordination": 3.1, "bond_A": 2.107, "bader_charge_e": -1.36}}, "mean_stress_in_the_plane_GPa": 0.4, "rms_shift_from_the_pure_phase_A": 0.25, "share_of_Hf_and_Zr_with_eight_bonds_of_those_that_vacancies_allow": 0.52}, "r²SCAN": {"a_b_c_A": [5.261, 5.049, 5.079], "angles_deg": [88.6, 89.4, 90.0]}, "PBEsol": {"a_b_c_A": [5.237, 5.033, 5.061], "angles_deg": [88.6, 89.4, 90.0]}, "LDA": {"a_b_c_A": [5.191, 4.995, 5.018], "angles_deg": [88.7, 89.4, 90.0]}, "gap_eV": {"r²SCAN+rVV10": 4.52, "r²SCAN": 4.53, "PBEsol": 4.02, "LDA": 4.04, "HSE06": 5.69}, "last_filled_and_first_empty_levels'_shifts_from_the_polar_phase_eV": {"HSE06": [-0.12, 0.13]}, "lowest_sites_found": [{"what": "anion vacancy", "bonded_sites": ["Be", "Hf", "Hf", "Zr"], "nearest_dopant_A": 2.1}]}, "non-polar orthorhombic (Pbcn)": {"search": "PET-MAD relaxed 2 starts, of which 0 kept this phase, and r²SCAN+rVV10 refined 1.", "not_found": "In r²SCAN+rVV10 it relaxed to a structure nearer to the tetragonal phase. It ended 0.26 Å rms from the pure tetragonal phase, with 1 atom over 0.7 Å from its sites, and 8% of the way to the monoclinic phase. That end lies at +20.7 meV per formula unit from the polar phase."}, "best-oriented polar": {"search": "PET-MAD relaxed 18 starts, of which 18 kept this phase, and r²SCAN+rVV10 refined 2.", "r²SCAN+rVV10": {"a_b_c_A": [5.244, 5.038, 5.081], "angles_deg": [89.9, 90.2, 90.0], "volume_per_cation_site_A3": 33.56, "by_element": {"Be": {"coordination": 3.0, "bond_A": 1.564, "bader_charge_e": 1.76}, "Hf": {"coordination": 6.7, "bond_A": 2.127, "bader_charge_e": 2.73}, "Zr": {"coordination": 6.6, "bond_A": 2.142, "bader_charge_e": 2.69}, "O": {"coordination": 3.2, "bond_A": 2.105, "bader_charge_e": -1.36}}, "mean_stress_in_the_plane_GPa": 0.0}, "r²SCAN": {"a_b_c_A": [5.261, 5.049, 5.096], "angles_deg": [89.9, 90.2, 90.0]}, "PBEsol": {"a_b_c_A": [5.237, 5.033, 5.073], "angles_deg": [89.9, 90.2, 90.0]}, "LDA": {"a_b_c_A": [5.191, 4.995, 5.031], "angles_deg": [89.9, 90.2, 90.0]}, "gap_eV": {"r²SCAN+rVV10": 4.26, "r²SCAN": 4.32, "PBEsol": 3.84, "LDA": 3.8, "HSE06": 5.44}, "last_filled_and_first_empty_levels'_shifts_from_the_polar_phase_eV": {"HSE06": [0.0, 0.0]}}}, "r²SCAN+rVV10_structure_of_the_polar_phase": {"cell_A": [[10.488, 0.0, 0.0], [0.0, 10.076, 0.0], [-0.035, 0.013, 10.161]], "fractional_positions": {"Be": "0.0220 0.0303 0.0972", "Hf": "0.0173 0.0103 0.4921; 0.9850 0.2375 0.7479; 0.0182 0.5053 0.4964; 0.9831 0.7387 0.2492; 0.2662 0.2401 0.4972; 0.2683 0.7429 0.4972; 0.4832 0.2412 0.2480; 0.4842 0.2393 0.7462; 0.5105 0.5053 0.9970; 0.5165 0.5073 0.4995; 0.4816 0.7388 0.2479; 0.7383 0.0118 0.7452; 0.7696 0.2383 0.9935; 0.7666 0.2397 0.4966; 0.7484 0.7367 0.0082", "Zr": "0.9853 0.2467 0.2475; 0.0148 0.5136 0.9960; 0.9916 0.7379 0.7316; 0.2379 0.0074 0.2479; 0.2270 0.0101 0.7532; 0.2629 0.2387 0.9932; 0.2351 0.5091 0.2452; 0.2356 0.5050 0.7485; 0.2614 0.7476 0.9933; 0.5179 0.0094 0.9958; 0.5159 0.0092 0.4978; 0.4839 0.7425 0.7465; 0.7369 0.0083 0.2444; 0.7333 0.5027 0.2499; 0.7362 0.5060 0.7515; 0.7650 0.7423 0.4982", "O": "0.1304 0.1381 0.1207; 0.1182 0.1456 0.3704; 0.1310 0.1432 0.6166; 0.1304 0.1659 0.8614; 0.0649 0.4139 0.1758; 0.1823 0.4082 0.4267; 0.0669 0.4099 0.6762; 0.1858 0.4184 0.9347; 0.1297 0.6508 0.1223; 0.1163 0.6436 0.3725; 0.1362 0.6429 0.6189; 0.1120 0.6463 0.8687; 0.0626 0.9123 0.1848; 0.1846 0.9095 0.4266; 0.0659 0.9094 0.6691; 0.1747 0.9038 0.9178; 0.3865 0.1054 0.1221; 0.3671 0.1068 0.3727; 0.3844 0.1079 0.6216; 0.3707 0.1025 0.8724; 0.3139 0.3368 0.1806; 0.4336 0.3406 0.4272; 0.3178 0.3398 0.6750; 0.4312 0.3402 0.9227; 0.3825 0.6034 0.1230; 0.3662 0.6062 0.3732; 0.3852 0.6055 0.6214; 0.3644 0.6078 0.8723; 0.3171 0.8395 0.1763; 0.4338 0.8410 0.4239; 0.3180 0.8413 0.6741; 0.4362 0.8407 0.9275; 0.6377 0.1431 0.1212; 0.6169 0.1442 0.3711; 0.6345 0.1466 0.6220; 0.6164 0.1443 0.8718; 0.5644 0.4068 0.1759; 0.6818 0.4080 0.4277; 0.5678 0.4102 0.6796; 0.6836 0.4109 0.9303; 0.6274 0.6396 0.1270; 0.6145 0.6434 0.3746; 0.6367 0.6424 0.6259; 0.6116 0.6417 0.8774; 0.5711 0.9030 0.1730; 0.6847 0.9099 0.4255; 0.5697 0.9102 0.6768; 0.6975 0.9092 0.9255; 0.8918 0.1026 0.1179; 0.8675 0.1064 0.3696; 0.8840 0.1047 0.6167; 0.8600 0.1191 0.8611; 0.8163 0.3368 0.1753; 0.9311 0.3415 0.4251; 0.8165 0.3426 0.6713; 0.9282 0.3536 0.9179; 0.8782 0.6043 0.1231; 0.8662 0.6056 0.3731; 0.8867 0.6031 0.6222; 0.8671 0.6427 0.8763; 0.8204 0.8395 0.1705; 0.9335 0.8393 0.4266; 0.8219 0.8421 0.6794"}}, "notes_on_the_results": {"doubts": ["The cell that is listed as tetragonal is so only on average. It has distorted with the cell's own period, and only 52% of the Hf and Zr that could have eight bonds keep them. An undistorted tetragonal phase would lie higher."]}, "run_times": ["one phase's search with PET-MAD, and its r²SCAN+rVV10 relaxations in our DFT code, 10 runs (95 atoms): 576 to 2,629 s each on 8 vCPUs (AMD EPYC).", "tighter r²SCAN+rVV10 relaxations of the phases in our DFT code, 6 runs (95 atoms): 58 to 98 s each on 8 vCPUs (AMD EPYC, AMD EPYC 9755).", "one phase's r²SCAN+rVV10 relaxations in our DFT code as a clamped film, with starts and steps from PET-MAD, 6 runs (95 atoms): 139 to 350 s each on 8 vCPUs (AMD EPYC 9755, Intel Xeon).", "r²SCAN+rVV10 single points in our DFT code, with a search for lower electronic states and Bader charges (95 atoms): 2,415 s on 8 vCPUs (AMD EPYC 9755).", "the phases, bands and saddle relaxed again in r²SCAN, in our DFT code, with steps from PET-MAD (95 atoms): 3,160 s on 8 vCPUs (AMD EPYC 9755).", "tighter r²SCAN relaxations of the phases in our DFT code (95 atoms): 428 s on 8 vCPUs (AMD EPYC 9755).", "r²SCAN single points in our DFT code, with a search for lower electronic states (95 atoms): 912 s on 8 vCPUs (AMD EPYC 9755).", "the phases, bands and saddle relaxed again in PBEsol, in our DFT code, with steps from PET-MAD (95 atoms): 3,388 s on 8 vCPUs (AMD EPYC 9755).", "tighter PBEsol relaxations of the phases in our DFT code (95 atoms): 323 s on 8 vCPUs (AMD EPYC 9755).", "PBEsol single points in our DFT code, with a search for lower electronic states (95 atoms): 250 s on 8 vCPUs (AMD EPYC 9755).", "the phases, bands and saddle relaxed again in LDA, in our DFT code, with steps from PET-MAD (95 atoms): 2,401 s on 8 vCPUs (AMD EPYC 9755).", "tighter LDA relaxations of the phases in our DFT code (95 atoms): 270 s on 8 vCPUs (AMD EPYC 9755).", "LDA single points in our DFT code, with a search for lower electronic states (95 atoms): 280 s on 8 vCPUs (AMD EPYC 9755).", "HSE06 single points in our DFT code, with a search for lower electronic states (95 atoms): 88 s on one H100."]}